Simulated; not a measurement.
{"formula": "La2Am", "space_group": "R-3m", "property": "magnetic ground state among collinear orders", "method": {"name": "r²SCAN", "program": "dft", "known_error": "On compounds of Ce, Yb and the actinides in our tests, it told rightly whether a magnet has a net moment or is an antiferromagnet in 29 of 41, and gave moments to 30 of 43 that have no magnetic order."}, "notes": ["The moments are spins alone, and a site's is that within a sphere whose radius is about 0.4 of its atom's shortest bond.", "A label such as La1 counts that element's sites, in the structure's order.", "The values with spin–orbit coupling rest on a further run, with no atom moved and the spins started along c. All the others leave it out.", "The polarisation is averaged over about 0.1 eV.", "Nearly all the compounds of Am from which the hull is built are copies of like elements' compounds, so a missing competing phase is likelier than usual.", "A partly filled 5f shell has several states in r²SCAN, and a calculation can end in one that is up to 0.1 eV per atom above the lowest, with another gap and another ranking of the magnetic orders. In our tests, r²SCAN's volumes for metals with moments on americium ran from 4 to 15% too large. In our tests against measurement, r²SCAN bound trivalent americium too weakly, by about 0.8 eV for each Am atom, and tetravalent by 0.4. So it can make americium divalent where it really isn't.", "The moments on americium are the spins alone, without the orbital moment. In trivalent americium, the usual kind, the orbital moment cancels the spin, so americium may really have no moment.", "DFT can miss strong correlation in the 5f bands of americium, so the real states at the Fermi level may be quite different.", "r²SCAN can give a metal moments that are too large, or that the real one lacks, and can choose the wrong order."], "caution": "Some of these results are doubtful; see the notes after them.", "structure": {"cell": {"a": 3.774, "c": 53.931}, "sites": [["La", "6c", 0, 0, 0.1379], ["La", "6c", 0, 0, 0.3052], ["Am", "6c", 0, 0, 0.4165]], "relaxed_in": "r²SCAN", "starting_structure": "a guess, made by putting other elements into another crystal's structure, with its cell estimated from like compounds, by learned potentials and a fit to DFT's volumes"}, "values": {"magnetic_order": "ferromagnetic", "kind_of_order_is_decided_in_this_method": true, "net_moment_μB_per_formula_unit": 7.52, "magnetisation_T": 0.79, "site_moments_μB": {"La1": -0.08, "Am": 7.09}, "spin_polarisation_at_fermi_level_percent": 9, "with_spin_orbit": {"sizes_of_spin_moments_μB": {"Am": 6.86}, "net_spin_moment_μB_per_formula_unit": 7.28}, "without_it_on_the_same_k_points": {"sizes_of_spin_moments_μB": {"Am": 7.08}, "net_spin_moment_μB_per_formula_unit": 7.49}, "list_of_orders": [{"order": "parallel spins", "energy_meV_per_magnetic_atom": 0}, {"order": "spins opposed in none of the Am–Am pairs at 3.77 Å, none at 9.01 Å and all at 9.23 Å", "energy_meV_per_magnetic_atom": 36}, {"order": "spins opposed in none of the Am–Am pairs at 3.77 Å, all at 9.01 Å and none at 9.23 Å", "energy_meV_per_magnetic_atom": 47}, {"order": "spins opposed in none of the Am–Am pairs at 3.77 Å, all at 9.01 Å and all at 9.23 Å", "energy_meV_per_magnetic_atom": 97}]}, "ground_state": {"method": "r²SCAN", "program": "dft", "energy_above_hull_meV_per_atom": 23}, "notes_on_the_results": {"notes": ["By their coarse meshes of k-points, the list's energies can be several meV off.", "The crystal lies 23 meV per atom above another structure of this formula, one built by analogy with a form of La₂Nd, in space group I4/mmm.", "This is the lowest state found from nine collinear starts. The list's distances and energies, per Am, are from rougher runs with fewer k-points, on the structure relaxed from parallel spins. With the two compared states relaxed and with the full k-points, the best other state lies 32 meV per Am higher. The list leaves out further states, from +133 up."]}}